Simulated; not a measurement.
{"material": "Si₀.₃₄₃₇₅Ge₀.₅₆₂₅Sn₀.₀₉₃₇₅/Si₀.₅₆₂₅Ge₀.₄₃₇₅ on Ge(001)", "family": "junctions of silicon, germanium and tin", "design": {"substrate": "Ge", "face": "001", "first": "Si0.34375Ge0.5625Sn0.09375", "second": "Si0.5625Ge0.4375"}, "junction": "Si₀.₃₄₃₇₅Ge₀.₅₆₂₅Sn₀.₀₉₃₇₅/Si₀.₅₆₂₅Ge₀.₄₃₇₅ on Ge(001)", "substrate": "Ge", "face": "001", "method": "VASP. Each layer is strained to the substrate's lattice and relaxed in r²SCAN+rVV10. Its band edges are HSE06's, plus the shift that spin–orbit coupling gives the valence edge in r²SCAN. A superlattice of the two, relaxed in r²SCAN, lines them up. An alloy's conduction edge is the centre of its lowest unfolded valley. Its valence edge comes from the centre of its cell's three top levels, split again by the standard three-band formula, with its parents' calculated splitting under this strain and the cell's own strength of spin–orbit coupling.", "check_against_measurements": {"summary": "Against 19 measured junctions on (001), the barrier for holes missed by 0.10 eV on average, which passed narrowly. Most were measured by only one laboratory each, 17 have pure silicon as one side, and only three differ in tin, by up to 10%. The four barriers for electrons all join silicon to alloys with at most 35% germanium, so those in germanium-rich or tin alloys are unchecked, as are junctions of germanium with its tin alloys, the (110) face and the gaps.", "properties": {"barrier for holes": {"bar": "met", "least_change_taken_as_resolved": "0.2 eV"}, "barrier for electrons": {"bar": "missed, with only four measured junctions against the six needed, though those were 0.05 eV off on average", "least_change_taken_as_resolved": "0.2 eV"}}}, "limits": "The atoms are at rest and the interfaces abrupt. Each layer is taken as coherent and uniform, whether or not it could be grown so. This method's gaps are mostly too small, by up to about 0.3 eV in cubic III–V compounds, 0.5 in cubic II–VI ones and 0.9 in ZnO, so it can close a narrow gap that is really open. Against the centre of the top levels in cells of 256 atoms, in r²SCAN without spin–orbit coupling, an alloy's valence edge was mostly within 0.04 eV, but up to 0.12 too low in alloys of very unlike anions, whose highest, partly localised level lay up to 0.18 above it. The small cell also mixes the valleys, so the conduction edge can lie 0.3 eV above the cell's lowest level, and is then uncertain by about 0.1.", "definition": "A barrier is the step in energy that a carrier meets in passing from the first layer into the second, as the mean of the superlattice's two interfaces. For electrons it is the second layer's conduction edge less the first's, and for holes the first layer's valence edge less the second's.", "barriers_eV": {"HSE06": {"electrons": -0.375, "holes": 0.096}, "HSE06 with spin–orbit coupling": {"electrons": -0.375, "holes": 0.172}}, "alignment_as_calculated": "of type II, with electrons in the second layer and holes in the first, whose edges lie 0.47 eV apart, though its smaller barrier is near enough to zero for the method's error to change the type", "first_layer": {"material": "Si0.34375Ge0.5625Sn0.09375", "cell": "one special quasirandom structure of 32 atoms", "unstrained_a_by_Vegards_law_A": 5.658, "mean_strain_in_plane_percent": -0.14, "strain_along_growth_axis_percent": -0.04, "mean_tensile_stress_in_plane_GPa": -0.1, "mean_bond_lengths_A": {"Ge–Ge": 2.455, "Ge–Sn": 2.572, "Si–Ge": 2.41, "Si–Si": 2.379, "Si–Sn": 2.544}, "band_gap_eV": {"HSE06": 0.934, "HSE06 with spin–orbit coupling": 0.843}, "HSE06_valleys_above_conduction_edge_eV": {"Δ": [0.03, 0.02, 0.0], "X": [0.11, 0.1, 0.07], "L": [0.17, 0.15, 0.16, 0.1], "Γ": [0.63]}, "splitting_of_top_two_valence_bands_from_its_parents_under_this_strain_eV": 0.014, "small_cells_own_highest_level_above_the_valence_edge_eV": 0.018, "structure_before_relaxing": {"cell_A": [[7.99, 0.0, 0.0], [0.0, 7.99, 0.0], [0.0, 0.0, 11.331]], "symbols": ["Ge", "Ge", "Ge", "Ge", "Ge", "Si", "Ge", "Ge", "Ge", "Ge", "Si", "Ge", "Si", "Ge", "Ge", "Ge", "Ge", "Si", "Sn", "Si", "Si", "Sn", "Ge", "Si", "Sn", "Ge", "Si", "Si", "Ge", "Si", "Ge", "Si"], "positions_A": [[0.0, 0.0, 0.708], [1.998, 0.0, 2.125], [1.998, 1.998, 3.541], [0.0, 1.998, 4.957], [0.0, 0.0, 6.374], [1.998, 0.0, 7.79], [1.998, 1.998, 9.206], [0.0, 1.998, 10.623], [0.0, 3.995, 0.708], [1.998, 3.995, 2.125], [1.998, 5.993, 3.541], [0.0, 5.993, 4.957], [0.0, 3.995, 6.374], [1.998, 3.995, 7.79], [1.998, 5.993, 9.206], [0.0, 5.993, 10.623], [3.995, 0.0, 0.708], [5.993, 0.0, 2.125], [5.993, 1.998, 3.541], [3.995, 1.998, 4.957], [3.995, 0.0, 6.374], [5.993, 0.0, 7.79], [5.993, 1.998, 9.206], [3.995, 1.998, 10.623], [3.995, 3.995, 0.708], [5.993, 3.995, 2.125], [5.993, 5.993, 3.541], [3.995, 5.993, 4.957], [3.995, 3.995, 6.374], [5.993, 3.995, 7.79], [5.993, 5.993, 9.206], [3.995, 5.993, 10.623]]}, "structure_after_relaxing": {"cell_A": [[7.99, 0.0, 0.0], [0.0, 7.99, 0.0], [0.0, 0.0, 11.311]], "symbols": ["Ge", "Ge", "Ge", "Ge", "Ge", "Si", "Ge", "Ge", "Ge", "Ge", "Si", "Ge", "Si", "Ge", "Ge", "Ge", "Ge", "Si", "Sn", "Si", "Si", "Sn", "Ge", "Si", "Sn", "Ge", "Si", "Si", "Ge", "Si", "Ge", "Si"], "positions_A": [[-0.016, -0.027, 0.725], [2.008, -0.03, 2.148], [2.006, 2.003, 3.578], [0.09, 2.028, 5.058], [0.127, -0.022, 6.335], [2.025, -0.021, 7.74], [2.018, 1.951, 9.152], [0.015, 2.002, 10.63], [0.038, 4.02, 0.732], [1.932, 4.023, 2.234], [2.008, 5.988, 3.571], [0.008, 5.976, 4.932], [-0.014, 4.022, 6.408], [1.986, 4.016, 7.772], [2.02, 6.038, 9.15], [0.033, 5.986, 10.592], [4.013, -0.03, 0.659], [5.981, -0.116, 2.067], [5.977, 1.953, 3.566], [3.892, 1.986, 5.029], [3.862, -0.022, 6.271], [5.966, -0.001, 7.722], [5.981, 2.093, 9.225], [3.99, 1.919, 10.548], [3.958, 4.009, 0.674], [6.061, 4.113, 2.153], [5.975, 6.04, 3.558], [3.978, 6.008, 4.907], [4.007, 4.018, 6.349], [6.001, 4.0, 7.761], [5.982, 5.898, 9.221], [3.975, 6.06, 10.515]]}}, "second_layer": {"material": "Si0.5625Ge0.4375", "cell": "one special quasirandom structure of 32 atoms", "unstrained_a_by_Vegards_law_A": 5.527, "mean_strain_in_plane_percent": 2.23, "strain_along_growth_axis_percent": -1.86, "mean_tensile_stress_in_plane_GPa": 3.7, "mean_bond_lengths_A": {"Ge–Ge": 2.46, "Si–Ge": 2.42, "Si–Si": 2.38}, "band_gap_eV": {"HSE06": 0.655, "HSE06 with spin–orbit coupling": 0.64}, "HSE06_valleys_above_conduction_edge_eV": {"Δ": [0.39, 0.39, 0.0], "X": [0.48, 0.5, 0.18], "L": [0.58, 0.58, 0.58, 0.58], "Γ": [1.54]}, "splitting_of_top_two_valence_bands_from_its_parents_under_this_strain_eV": 0.25, "small_cells_own_highest_level_above_the_valence_edge_eV": -0.009, "structure_before_relaxing": {"cell_A": [[7.99, 0.0, 0.0], [0.0, 7.99, 0.0], [0.0, 0.0, 10.828]], "symbols": ["Si", "Si", "Ge", "Si", "Si", "Si", "Ge", "Si", "Ge", "Si", "Si", "Si", "Ge", "Ge", "Si", "Ge", "Si", "Si", "Si", "Si", "Si", "Ge", "Si", "Ge", "Ge", "Ge", "Si", "Ge", "Ge", "Ge", "Si", "Ge"], "positions_A": [[0.0, 0.0, 0.677], [1.998, 0.0, 2.03], [1.998, 1.998, 3.384], [0.0, 1.998, 4.737], [0.0, 0.0, 6.091], [1.998, 0.0, 7.444], [1.998, 1.998, 8.797], [0.0, 1.998, 10.151], [0.0, 3.995, 0.677], [1.998, 3.995, 2.03], [1.998, 5.993, 3.384], [0.0, 5.993, 4.737], [0.0, 3.995, 6.091], [1.998, 3.995, 7.444], [1.998, 5.993, 8.797], [0.0, 5.993, 10.151], [3.995, 0.0, 0.677], [5.993, 0.0, 2.03], [5.993, 1.998, 3.384], [3.995, 1.998, 4.737], [3.995, 0.0, 6.091], [5.993, 0.0, 7.444], [5.993, 1.998, 8.797], [3.995, 1.998, 10.151], [3.995, 3.995, 0.677], [5.993, 3.995, 2.03], [5.993, 5.993, 3.384], [3.995, 5.993, 4.737], [3.995, 3.995, 6.091], [5.993, 3.995, 7.444], [5.993, 5.993, 8.797], [3.995, 5.993, 10.151]]}, "structure_after_relaxing": {"cell_A": [[7.99, 0.0, 0.0], [0.0, 7.99, 0.0], [0.0, 0.0, 10.849]], "symbols": ["Si", "Si", "Ge", "Si", "Si", "Si", "Ge", "Si", "Ge", "Si", "Si", "Si", "Ge", "Ge", "Si", "Ge", "Si", "Si", "Si", "Si", "Si", "Ge", "Si", "Ge", "Ge", "Ge", "Si", "Ge", "Ge", "Ge", "Si", "Ge"], "positions_A": [[-0.007, 0.021, 0.703], [1.99, -0.018, 2.013], [1.998, 1.982, 3.39], [-0.017, 1.96, 4.741], [0.022, -0.006, 6.075], [1.991, -0.017, 7.414], [1.967, 1.953, 8.815], [-0.018, 1.96, 10.189], [0.023, 3.972, 0.678], [1.989, 4.013, 2.064], [1.968, 6.008, 3.361], [0.002, 6.031, 4.712], [-0.009, 4.003, 6.048], [1.989, 4.015, 7.467], [1.997, 6.037, 8.786], [0.003, 6.031, 10.158], [4.001, -0.007, 0.729], [5.999, 0.002, 2.041], [5.993, 1.951, 3.419], [4.013, 1.959, 4.743], [3.974, 0.021, 6.102], [6.001, 0.003, 7.442], [6.022, 1.981, 8.843], [4.015, 1.961, 10.191], [3.973, 4.005, 0.707], [6.002, 3.992, 2.097], [6.021, 6.037, 3.391], [3.992, 6.03, 4.714], [4.004, 3.971, 6.078], [6.002, 3.991, 7.499], [5.993, 6.008, 8.814], [3.992, 6.033, 10.158]]}}, "superlattice_before_relaxing": {"cell_A": [[7.99, 0.0, 0.0], [0.0, 7.99, 0.0], [0.0, 0.0, 33.24]], "symbols": ["Ge", "Ge", "Ge", "Ge", "Ge", "Si", "Ge", "Ge", "Ge", "Ge", "Si", "Ge", "Si", "Ge", "Ge", "Ge", "Ge", "Si", "Sn", "Si", "Si", "Sn", "Ge", "Si", "Sn", "Ge", "Si", "Si", "Ge", "Si", "Ge", "Si", "Ge", "Ge", "Ge", "Ge", "Ge", "Ge", "Si", "Ge", "Ge", "Si", "Sn", "Si", "Sn", "Ge", "Si", "Si", "Si", "Si", "Ge", "Si", "Si", "Si", "Ge", "Si", "Ge", "Si", "Si", "Si", "Ge", "Ge", "Si", "Ge", "Si", "Si", "Si", "Si", "Si", "Ge", "Si", "Ge", "Ge", "Ge", "Si", "Ge", "Ge", "Ge", "Si", "Ge", "Si", "Si", "Ge", "Si", "Ge", "Si", "Si", "Si", "Si", "Si", "Si", "Si", "Ge", "Ge", "Si", "Ge"], "positions_A": [[7.974, 7.963, 0.725], [2.008, 7.96, 2.148], [2.006, 2.003, 3.578], [0.09, 2.028, 5.058], [0.127, 7.969, 6.335], [2.025, 7.969, 7.74], [2.018, 1.951, 9.152], [0.015, 2.002, 10.63], [0.038, 4.02, 0.732], [1.932, 4.023, 2.234], [2.008, 5.988, 3.571], [0.008, 5.976, 4.932], [7.976, 4.022, 6.408], [1.986, 4.016, 7.772], [2.02, 6.038, 9.15], [0.033, 5.986, 10.592], [4.013, 7.96, 0.659], [5.981, 7.874, 2.067], [5.977, 1.953, 3.566], [3.892, 1.986, 5.029], [3.862, 7.969, 6.271], [5.966, 7.99, 7.722], [5.981, 2.093, 9.225], [3.99, 1.919, 10.548], [3.958, 4.009, 0.674], [6.061, 4.113, 2.153], [5.975, 6.04, 3.558], [3.978, 6.008, 4.907], [4.007, 4.018, 6.349], [6.001, 4.0, 7.761], [5.982, 5.898, 9.221], [3.975, 6.06, 10.515], [7.974, 7.963, 12.036], [2.008, 7.96, 13.46], [2.006, 2.003, 14.89], [0.09, 2.028, 16.369], [0.038, 4.02, 12.043], [1.932, 4.023, 13.546], [2.008, 5.988, 14.882], [0.008, 5.976, 16.244], [4.013, 7.96, 11.971], [5.981, 7.874, 13.379], [5.977, 1.953, 14.877], [3.892, 1.986, 16.34], [3.958, 4.009, 11.986], [6.061, 4.113, 13.465], [5.975, 6.04, 14.869], [3.978, 6.008, 16.218], [7.983, 0.021, 17.67], [1.99, 7.973, 18.98], [1.998, 1.982, 20.357], [7.973, 1.96, 21.708], [0.022, 7.984, 23.042], [1.991, 7.973, 24.381], [1.967, 1.953, 25.782], [7.972, 1.96, 27.156], [0.023, 3.972, 17.645], [1.989, 4.013, 19.031], [1.968, 6.008, 20.328], [0.002, 6.031, 21.679], [7.981, 4.003, 23.015], [1.989, 4.015, 24.434], [1.997, 6.037, 25.753], [0.003, 6.031, 27.125], [4.001, 7.983, 17.696], [5.999, 0.002, 19.008], [5.993, 1.951, 20.386], [4.013, 1.959, 21.71], [3.974, 0.021, 23.069], [6.001, 0.003, 24.409], [6.022, 1.981, 25.81], [4.015, 1.961, 27.158], [3.973, 4.005, 17.674], [6.002, 3.992, 19.064], [6.021, 6.037, 20.358], [3.992, 6.03, 21.681], [4.004, 3.971, 23.045], [6.002, 3.991, 24.466], [5.993, 6.008, 25.781], [3.992, 6.033, 27.126], [7.983, 0.021, 28.519], [1.99, 7.973, 29.829], [1.998, 1.982, 31.206], [7.973, 1.96, 32.557], [0.023, 3.972, 28.494], [1.989, 4.013, 29.88], [1.968, 6.008, 31.177], [0.002, 6.031, 32.528], [4.001, 7.983, 28.545], [5.999, 0.002, 29.857], [5.993, 1.951, 31.235], [4.013, 1.959, 32.559], [3.973, 4.005, 28.523], [6.002, 3.992, 29.913], [6.021, 6.037, 31.207], [3.992, 6.03, 32.529]]}, "superlattice_after_relaxing": {"cell_A": [[7.99, 0.0, 0.0], [0.0, 7.99, 0.0], [0.0, 0.0, 33.24]], "symbols": ["Ge", "Ge", "Ge", "Ge", "Ge", "Si", "Ge", "Ge", "Ge", "Ge", "Si", "Ge", "Si", "Ge", "Ge", "Ge", "Ge", "Si", "Sn", "Si", "Si", "Sn", "Ge", "Si", "Sn", "Ge", "Si", "Si", "Ge", "Si", "Ge", "Si", "Ge", "Ge", "Ge", "Ge", "Ge", "Ge", "Si", "Ge", "Ge", "Si", "Sn", "Si", "Sn", "Ge", "Si", "Si", "Si", "Si", "Ge", "Si", "Si", "Si", "Ge", "Si", "Ge", "Si", "Si", "Si", "Ge", "Ge", "Si", "Ge", "Si", "Si", "Si", "Si", "Si", "Ge", "Si", "Ge", "Ge", "Ge", "Si", "Ge", "Ge", "Ge", "Si", "Ge", "Si", "Si", "Ge", "Si", "Ge", "Si", "Si", "Si", "Si", "Si", "Si", "Si", "Ge", "Ge", "Si", "Ge"], "positions_A": [[7.983, 7.952, 0.732], [1.989, 7.962, 2.191], [1.992, 2.024, 3.581], [0.089, 2.034, 5.077], [0.132, 7.968, 6.349], [2.031, 7.972, 7.75], [2.023, 1.955, 9.159], [0.022, 2.009, 10.639], [0.002, 4.026, 0.687], [1.924, 4.025, 2.185], [2.002, 5.97, 3.571], [0.014, 5.968, 4.951], [7.976, 4.022, 6.426], [1.988, 4.017, 7.779], [2.024, 6.038, 9.157], [0.039, 5.982, 10.602], [3.999, 7.967, 0.743], [5.996, 7.862, 2.093], [5.984, 1.953, 3.575], [3.888, 1.991, 5.025], [3.859, 7.971, 6.27], [5.962, 7.99, 7.735], [5.981, 2.102, 9.238], [3.988, 1.932, 10.559], [4.0, 3.998, 0.67], [6.075, 4.124, 2.176], [5.982, 6.04, 3.585], [3.973, 6.003, 4.912], [4.008, 4.016, 6.355], [6.001, 4.002, 7.769], [5.981, 5.891, 9.235], [3.973, 6.047, 10.528], [7.973, 7.966, 12.035], [2.02, 7.96, 13.434], [2.012, 1.947, 14.921], [0.08, 1.937, 16.381], [0.059, 4.02, 12.069], [1.927, 4.022, 13.625], [2.01, 6.042, 14.909], [-0.012, 6.072, 16.246], [4.018, 7.962, 11.953], [5.973, 7.883, 13.367], [5.976, 1.954, 14.876], [3.909, 1.965, 16.364], [3.943, 4.009, 12.028], [6.073, 4.118, 13.471], [5.977, 6.055, 14.854], [4.001, 6.04, 16.221], [7.996, -0.023, 17.728], [2.007, 7.935, 18.999], [2.004, 1.987, 20.327], [7.972, 1.961, 21.68], [0.018, 7.988, 23.026], [1.989, 7.974, 24.368], [1.968, 1.954, 25.769], [7.971, 1.965, 27.133], [0.031, 4.031, 17.653], [2.0, 4.05, 19.028], [1.981, 6.004, 20.364], [-0.008, 6.03, 21.672], [7.975, 3.999, 23.002], [1.989, 4.013, 24.419], [1.998, 6.035, 25.739], [0.005, 6.023, 27.108], [3.982, 7.964, 17.65], [5.978, -0.003, 18.994], [5.984, 1.954, 20.362], [4.011, 1.962, 21.695], [3.976, 0.027, 23.063], [6.001, 0.008, 24.404], [6.02, 1.983, 25.803], [4.015, 1.958, 27.153], [3.959, 4.034, 17.622], [5.986, 3.999, 19.036], [6.006, 6.036, 20.347], [4.001, 6.028, 21.698], [4.007, 3.965, 23.041], [5.999, 3.987, 24.46], [5.99, 6.006, 25.773], [3.989, 6.033, 27.127], [7.983, 0.025, 28.475], [1.963, 7.981, 29.799], [1.977, 1.958, 31.226], [7.959, 1.974, 32.615], [0.024, 3.964, 28.488], [1.985, 3.997, 29.885], [1.943, 6.022, 31.132], [0.019, 6.009, 32.533], [4.002, 7.986, 28.549], [6.029, 0.0, 29.834], [6.014, 1.932, 31.232], [4.028, 1.873, 32.524], [3.971, 3.998, 28.525], [6.004, 3.984, 29.913], [6.042, 6.044, 31.189], [3.972, 6.096, 32.425]]}, "run_times": ["r²SCAN+rVV10 relaxation of a strained layer in VASP, 2 runs (32 atoms): 1,375 to 1,475 s each on 16 vCPUs (AMD EPYC, Intel Xeon).", "r²SCAN and HSE06 levels of a strained layer in VASP, 2 runs (32 atoms): 1,214 to 1,721 s each on 16 vCPUs (AMD EPYC, Intel Xeon).", "r²SCAN levels of a strained layer, without and with spin–orbit coupling, in VASP, 2 runs (32 atoms): 485 to 579 s each on 16 vCPUs (AMD EPYC).", "r²SCAN relaxation of the superlattice in VASP (96 atoms): 1,009 s on 60 vCPUs (AMD EPYC)."]}